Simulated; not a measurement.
{"formula": "NiTaO4", "space_group": "I4_1md", "property": "lattice thermal conductivity", "of": {"temperature_K": 600}, "method": {"name": "the phonons' Boltzmann equation with three-phonon, four-phonon and isotope scattering but none by spins, and wave-like tunnelling between branches, on forces from r²SCAN+U", "program": "The DFT code, phono3py 4.13 and FourPhonon 1.3, with our own scripts for the force constants", "known_error": "In our test of r²SCAN near 300 K on 7 crystals with such strongly damped phonons, it was typically a factor of 1.4 from the measured value, and mostly too low. None of those was a metal or a magnet, or held hydrogen."}, "notes": ["The crystal is taken as perfectly ordered, and any mixing of its elements on one kind of site, as in a solid solution, would usually lower the conductivity, and greatly if their masses differ widely.", "The conductivity is a mean over directions, for the perfect lattice as it is at 0 K, whether or not that survives to this temperature.", "The force constants were fitted to the forces in 118 randomly displaced supercells, with Born charges found by perturbation theory with PBEsol+U, on the crystal as relaxed in that, with a U of 6.2 eV on Ni.", "The forces are those of the ferromagnetic state that was calculated, at 0 K. Heat that the spins carry is left out, and so is their scattering of phonons. That scattering would lower the lattice's part, above all where the spins are disordered. In our test at 300 K, MnF₂, MnO and MnTe, and NiO and Fe₂O₃ with a U, came out at 0.7 to 1.4 times their measured conductivities, but Cr₂O₃ at 3.4 times.", "The strongest bonds set the cubic forces' share, which says little of a loosely held atom.", "The carriers' medians are weighted by the heat that each mode carries, and that of the free path needn't be the product of the other two. These medians follow whichever modes still carry the heat, so more scattering can raise them.", "Branches are counted from the lowest at each wavevector.", "The phonons' mesh has 686 wavevectors, and a listed mode's share of the heat is that of all its equivalent wavevectors together. The modes nearest Γ also stand for the longer waves that the mesh misses, so their shares, and those of the lowest frequencies, depend on the mesh.", "Tunnelling between branches is in the conductivity, and is left out of the shares of the heat and of the medians.", "The grains' walls are taken to scatter every phonon. The values by axis within one grain have the bulk crystal's tunnelling.", "An element's sites are numbered in the order in which the structure lists them.", "The heat capacity and the diffusivity too are the vibrations' alone.", "Wavevectors q are in the reciprocal axes of the conventional cell.", "The values leave out spin–orbit coupling.", "The remaining notes are on the crystal's structure and ground state.", "In our tests on oxides, the gap in r²SCAN with a U missed measured ones by 0.5 eV on average, and was about as often too wide as too narrow.", "r²SCAN+U can choose the wrong magnetic order, or give one to a crystal that really has none."], "caution": "Some of these results are doubtful; see the notes after them.", "structure": {"cell": {"a": 6.614, "c": 5.885}, "sites": [["Ni", "4a", 0, 0, 0], ["Ta", "4a", 0, 0, 0.4958], ["O", "8b", 0, 0.1905, 0.2457], ["O", "8b", 0, 0.1975, 0.7545]], "relaxed_in": "r²SCAN+U (U = 2.4 eV on Ni)", "starting_structure": "a calculated one from the Alexandria database"}, "values": {"conductivity_W_per_m_K": 4.0, "conductivity_by_axis_W_per_m_K": {"a": 3.7, "b": 3.7, "c": 4.7}, "isotopically_pure_conductivity_W_per_m_K": 4.0, "conductivity_in_100_nm_grains_W_per_m_K": 3.1, "conductivity_by_axis_within_one_100_nm_grain_W_per_m_K": {"a": 2.8, "b": 2.8, "c": 3.6}, "frequency_below_which_heat_is_carried_in_100_nm_grains_cm-1": {"50%": 79, "90%": 298}, "percent_of_heat_by_the_lowest_three_branches_in_100_nm_grains": 60, "lattice_thermal_diffusivity_mm2_per_s": 1.1, "isochoric_heat_capacity_MJ_per_m3_K": 3.57, "heat_carriers": {"median_free_path_nm": 18, "median_speed_km_per_s": 2.7, "median_lifetime_ps": 5.5, "percent_of_heat_capacity_that_carries_half_the_heat": 0.6}, "frequency_below_which_heat_is_carried_cm-1": {"50%": 66, "90%": 263}, "percent_of_heat_by_frequency_cm-1": {"0 to 50": 29, "50 to 100": 37, "100 to 150": 12, "150 to 200": 8, "200 to 250": 4, "250 to 300": 4, "300 to 350": 2, "350 to 400": 2, "over 400": 3}, "percent_of_heat_by_branch": {"1": 28, "2": 17, "3": 25, "4": 2, "5": 4, "6": 3, "7 to 36": 20}, "modes_that_carry_the_most_heat": [{"branch": 1, "at": "q = (1/7, 0, 0)", "equivalent_wavevectors": 4, "frequency_cm-1": 16, "speed_km_per_s": 2.2, "lifetime_ps": 170, "percent_of_heat": 7.6}, {"branch": 3, "at": "q = (1/7, 0, 1/7)", "equivalent_wavevectors": 8, "frequency_cm-1": 71, "speed_km_per_s": 6.0, "lifetime_ps": 8.9, "percent_of_heat": 5.6}, {"branch": 3, "at": "q = (0, 0, 1/7)", "equivalent_wavevectors": 2, "frequency_cm-1": 57, "speed_km_per_s": 6.8, "lifetime_ps": 21, "percent_of_heat": 5.3}, {"branch": 2, "at": "q = (1/7, 0, 0)", "equivalent_wavevectors": 4, "frequency_cm-1": 25, "speed_km_per_s": 3.4, "lifetime_ps": 33, "percent_of_heat": 3.6}, {"branch": 3, "at": "q = (1/7, 1/7, 1/7)", "equivalent_wavevectors": 8, "frequency_cm-1": 79, "speed_km_per_s": 5.5, "lifetime_ps": 6.7, "percent_of_heat": 3.2}, {"branch": 3, "at": "q = (1/7, 0, 0)", "equivalent_wavevectors": 4, "frequency_cm-1": 49, "speed_km_per_s": 6.5, "lifetime_ps": 6.8, "percent_of_heat": 2.7}, {"branch": 1, "at": "q = (1/7, 0, 1/7)", "equivalent_wavevectors": 8, "frequency_cm-1": 31, "speed_km_per_s": 2.7, "lifetime_ps": 19, "percent_of_heat": 2.5}, {"branch": 2, "at": "q = (1/7, 0, 1/7)", "equivalent_wavevectors": 8, "frequency_cm-1": 41, "speed_km_per_s": 3.5, "lifetime_ps": 9.9, "percent_of_heat": 2.1}], "heat_capacity_weighted_anharmonic_linewidth_percent_of_frequency": 4.2, "cubic_forces_at_classical_thermal_displacements_percent_of_harmonic": 22, "four_phonon_percent_of_heat_carrying_phonons_scattering": 11, "tunnelling_percent_of_conductivity": 15}, "ground_state": {"method": "r²SCAN+U", "program": "dft", "energy_above_hull_meV_per_atom": 90, "magnetic_order": "ferromagnetic"}, "notes_on_the_results": {"notes": ["The conductivity would be 11% higher without four-phonon scattering, and 1% higher in the relaxation-time approximation.", "Our own correction for the longest sound waves, which phono3py's mesh samples poorly, gives 14% of the conductivity.", "Tunnelling isn't calculated again for the mean values without four-phonon scattering, with one isotope of each element and in grains, but is held at 0.58 W/(m K).", "By the fitted force constants, the lowest optical mode at Γ is 109 cm⁻¹, moving the atoms mostly perpendicular to c, with 49% of its kinetic energy on Ta, 28% on O (21% on O1) and 23% on Ni; and the lowest mode of the waves that double the cell, at q = (1/2, 0, 1/2), is 58 cm⁻¹, moving the atoms mostly perpendicular to c, with 92% of its kinetic energy on Ta.", "At 600 K its phonons are strongly damped. Heat then also shifts their frequencies, which is left out, and can change the value by a third or more.", "A separate calculation of its harmonic spectrum, by frozen waves, found no imaginary mode at its own wavevectors."]}, "run_times": {"this_property": ["Drawing of randomly displaced supercells: 2 s on 4 vCPUs (AMD EPYC).", "r²SCAN+U single point, 122 runs (spin-polarised): from 15 s (36 atoms, 12 k-points) to 1.8 min (60 atoms, 36 k-points) on 16 vCPUs, summing to 67 min.", "PBEsol+U single point, 6 runs (12 atoms, spin-polarised): from 8 s (45 k-points, light settings) to 26 s (360 k-points) on 4 vCPUs (AMD EPYC), summing to 86 s.", "PBEsol+U search for the lowest filling of the orbitals, 2 runs (12 atoms, 3×3×3 k-mesh, spin-polarised, light settings): 5 to 14 s each on 4 vCPUs (AMD EPYC).", "PBEsol+U relaxation (12 atoms, 144 k-points, spin-polarised, 6 steps): 26 s on 4 vCPUs (AMD EPYC).", "PBEsol+U single point with band energies (12 atoms, 7×7×7 k-mesh, bands at 96 k-points, spin-polarised): 20 s on 16 vCPUs (AMD EPYC).", "PBEsol+U single point with band energies (12 atoms, 7×7×7 k-mesh, bands at 14 k-points, spin-polarised): 21 s on 4 vCPUs (AMD EPYC).", "PBEsol+U DFPT permittivity and Born charges with their ground state (12 atoms, 7×7×7 k-mesh, 8×8×8 k-mesh for the field's response in a reduced basis, 1,440-point k-mesh for the sum of the electric susceptibility, spin-polarised): 4.1 min on 16 vCPUs (AMD EPYC).", "phono3py and FourPhonon, phonon Boltzmann transport with three-phonon scattering and randomly sampled four-phonon processes, after a fit of force constants to given forces (12 atoms, 686 three-phonon q-points): 3.5 min on 16 vCPUs (AMD EPYC).", "Together these used 20 vCPU-hours."]}}